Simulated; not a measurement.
{"formula": "Ba3Fe2ScO9", "space_group": "P-3m1", "property": "magnetocrystalline anisotropy and orbital moments", "method": {"name": "r²SCAN with spin–orbit coupling, by second variation with a local stand-in for r²SCAN's exchange–correlation kernel in the spins' response", "program": "dft", "known_error": "On 20 ferromagnetic metals in our tests, given their measured structures and orders, it had the measured easy direction for 15 and the anisotropy constant within a factor of two for 10, but another order can reverse its sign."}, "notes": ["The finest k-mesh has 1,944 points, with 112 empty bands and a smearing of 0.1 eV.", "An element's sites are numbered as they come in the structure.", "The remaining notes are on the crystal's structure and ground state.", "r²SCAN+U can choose the wrong magnetic order, or give one to a crystal that really has none."], "caution": "The crystal's structure or ground state is in some doubt; see the notes after the results.", "structure": {"cell": {"a": 5.668, "c": 6.929}, "sites": [["Ba", "1a", 0, 0, 0], ["Ba", "2d", "1/3", "2/3", 0.3281], ["Fe", "2d", "1/3", "2/3", 0.8315], ["Sc", "1b", 0, 0, 0.5], ["O", "3e", 0.5, 0, 0], ["O", "6i", 0.1738, 0.8262, 0.6769]], "relaxed_in": "r²SCAN+U (U = 2.5 eV on Fe)", "starting_structure": "a calculated one from the Alexandria database"}, "values": {"anisotropy_constant_MJ_per_m3": null}, "ground_state": {"method": "r²SCAN+U", "program": "dft", "energy_above_hull_meV_per_atom": 37, "magnetic_order": "ferromagnetic"}, "notes_on_the_results": {"notes": ["None of the figures below is given as a value, since it is an oxide or a halide that comes out as a metal, which is often false and then spoils the anisotropy.", "Spin–orbit coupling is added to the collinear state by second variation. In r²SCAN the spin moments within atomic spheres are Fe 2.94, O1 0.03, O2 0.06 μB. This calculation leaves out the U, so its moments and gap differ from the ground state's. The net spin moment gives μ₀M = 0.42 T.", "The easy axis comes out as c. Spins at right angles to it, along a, cost 0.0037 meV per magnetic atom more, so K = 0.0061 MJ/m³, to within about 0.0026 from the k-points and their smearing.", "Orbital moments within atomic spheres, in second variation, with the spins along c and then along a, and positive where parallel to the atom's spin: Fe 0.009 and 0.009 μB.", "The remaining notes are on the crystal's structure and ground state.", "The crystal comes out as a metal with its U, which suits insulators: a U favours moments, and an order of charges or orbitals that would open a gap can be missed."]}, "run_times": {"this_property": ["r²SCAN single point with force-theorem magnetic anisotropy, 2 runs (15 atoms, 243 k-points, spin-polarised): 31 s and 80 s (1,944-point k-mesh for the non-self-consistent bands) on 16 vCPUs (AMD EPYC).", "pymatgen, Ewald sums of magnetic dipoles: 1 s on 4 vCPUs (AMD EPYC).", "Together these used 30 vCPU-minutes."]}}